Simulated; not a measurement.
{"formula": "ZrSnF6", "space_group": "Fm-3m", "property": "electric field gradients and quadrupole couplings", "method": {"name": "r²SCAN", "program": "dft", "known_error": "In our tests on 74 crystals, 83 quadrupole couplings of various elements lay typically 10% from the measured ones, and within 25% four times in five, though small ones can be far off."}, "notes": ["The gradients are for atoms at rest. Vzz is the tensor's principal value of largest size.", "Spin–orbit coupling is left out, which can move the gradients at and beside Sn. In our tests it moved some heavy elements' by next to nothing, and Bi's in Bi₂Se₃ by over half.", "The remaining notes are on the crystal's structure and ground state.", "The gap of a halide in r²SCAN is typically 25 to 35% too narrow, by our tests."], "caution": "The crystal's structure or ground state is in some doubt; see the notes after the results.", "values": {"sites": {"Zr": {"Vzz_1e21_V_per_m2": 0.0}, "Sn": {"Vzz_1e21_V_per_m2": 0.0}, "F": {"Vzz_1e21_V_per_m2": 5.48, "asymmetry": 0.0, "Vzz_axis": "along ⟨100⟩ (towards a neighbouring Zr)"}}}, "structure": {"cell": {"a": 8.829}, "sites": [["Zr", "4a", 0, 0, 0], ["Sn", "4b", 0.5, 0.5, 0.5], ["F", "24e", 0.2285, 0, 0]], "relaxed_in": "r²SCAN", "starting_structure": "a calculated one from the Open Quantum Materials Database"}, "ground_state": {"method": "r²SCAN", "program": "dft", "energy_above_hull_meV_per_atom": 82, "magnetic_order": "none"}, "notes_on_the_results": {"notes": ["Among the atoms of F, Vzz lies along 3 different directions.", "By Löwdin's projections, F's p orbital along the axis of Vzz holds 1.80 electrons, and the two across it 1.90 each on average. These counts move charge from anions to cations, so they compare only between sites with like neighbours, and to about 0.03 electron. In our tests an imbalance of under 0.2 electron followed the gradient poorly.", "The remaining notes are on the crystal's structure and ground state.", "The crystal lies 82 meV per atom above another structure of this formula, a measured one (COD 1567866) in space group P2/c."]}, "run_times": {"this_property": ["r²SCAN single point with electric field gradients (8 atoms, 6×6×6 k-mesh): 6 s on 4 vCPUs (AMD EPYC).", "r²SCAN single point (8 atoms, 6×6×6 k-mesh): 6 s on 4 vCPUs (AMD EPYC).", "Together these used 48 vCPU-seconds."]}}